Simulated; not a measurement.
{"formula": "CoGa3", "space_group": "Pnma", "property": "optical response and colour of a metal", "method": {"name": "r²SCAN", "program": "dft", "known_error": "In our tests on 21 metals, its reflectance near 633 nm missed the measured one by 4 percentage points in the median, but by 19 to 28 in copper, TiN and AuAl₂, and in an earlier test by 38 in VN."}, "notes": ["The spectrum is that of independent particles, without local fields or spin–orbit coupling. The free electrons' damping isn't calculated, but taken as 0.1 eV. The transitions between bands are smeared by 0.1 eV, and their lifetimes, which would smooth peaks and dips, are left out.", "A reflectance is a flat surface's at normal incidence, and the colour is that of its mirror reflection in daylight. They and ε are means over polarisations. The film is free-standing and has that mean ε, and the sunlight is AM1.5G. The sphere is far smaller than the wavelength, and a value for a range is a mean over photon energy.", "The lowest plasmon is taken as the first energy at which ε₁ rises through zero with an ε₂ under 2, or under 5 if that zero is sharp. The strongest peak of energy loss can lie far higher. Over 8 eV ε₁ often grazes zero, so the plasmon can be many eV wide, and another zero could have counted. Its energy hasn't been tested against measurement.", "The remaining notes are on the crystal's structure and ground state.", "r²SCAN puts the magnetic metals Cr, Fe and Co too low in energy beside many of their compounds, so one that has been made can seem unstable, most of all where that element is among its competing phases."], "caution": "The crystal's structure or ground state is in some doubt; see the notes after the results.", "structure": {"cell": {"a": 6.504, "b": 7.493, "c": 4.704}, "sites": [["Co", "4c", 0.1386, 0.25, 0.0735], ["Ga", "4c", 0.5064, 0.25, 0.9173], ["Ga", "8d", 0.167, 0.5481, 0.8666]], "relaxed_in": "r²SCAN", "starting_structure": "a guess, made by putting other elements into a known structure and scaling its cell"}, "values": {"unscreened_plasma_energy_of_free_electrons_eV": 3.54, "least_unscreened_plasma_energy_over_polarisations_eV": 3.41, "polarisation_of_plasmon_and_onset": "none, as they are those of the mean ε", "lowest_plasmon_eV": 15.05, "interband_onset_eV": null, "reflectance_percent": {"450 nm": 51, "550 nm": 49, "633 nm": 51, "650 nm": 51}, "permittivity_at_633_nm": {"ε1": 9.7, "ε2": 22}, "interband_ε2": {"0.5 eV": 51, "0.75 eV": 39, "1 eV": 20, "1.25 eV": 17, "1.5 eV": 17, "2 eV": 22, "3 eV": 24, "5 eV": 12}, "colour_CIELAB": {"L*": 76, "a*": 1, "b*": -1, "C*": 2}, "sunlight_absorbed_by_an_opaque_piece_percent": 47, "daylight_through_a_10_nm_film_percent": 20, "width_of_hyperbolic_range_eV": 0.0, "absorption_of_a_small_sphere_in_water_um2_per_um3": {"400 to 700 nm": 8.3, "700 to 1350 nm": 5.3}, "mean_interband_ε2_from_800_to_2500_nm": 27}, "ground_state": {"method": "r²SCAN", "program": "dft", "energy_above_hull_meV_per_atom": 53, "magnetic_order": "none"}, "notes_on_the_results": {"notes": ["The free electrons' plasma energy is 3.54 eV (3.4 along a, 3.8 along b and 3.4 along c). The mean ε₁ first rises through zero at 1.07 eV, but with an ε₂ of 19 that is too damped to count as a plasmon. The lowest zero that is sharp, or has little loss, is the plasmon at 15.05 eV.", "Up to 8 eV, the mean ε₂ of the transitions between bands has a local peak of 29 at 3.4 eV. It is already over 1 at 0.3 eV, the lowest energy that is looked at, so no onset is given. A clear window, in which it stays under 1 just above the plasmon, is looked for only where the plasmon lies under 5 eV.", "At 633 nm, by axis, ε is 5.5 + 31i along a, 9.4 + 17i along b and 14 + 19i along c. Depending on the polarisation, it reflects 58% along a, 46% along b and 48% along c, a contrast of 12 points.", "Between 0.5 and 5 eV, a small sphere of it in water absorbs with its most prominent peak at 1.18 eV, where its cross-section for each volume is 6.2 μm² per μm³ and ε is −1.2 + 13i for the polarisation that absorbs most. By 5 eV that cross-section has risen further, to 33. The sphere's plasmon needs ε₁ near −3.5 and a small ε₂.", "From 0.87 eV to 1.20 eV, ε₁ is negative for one polarisation and positive for another, and that is the widest of several such stretches. But to count as hyperbolic it has to be larger in size than ε₂ in both, and no such range is 0.05 eV wide. Within that stretch it comes nearest at 1.10 eV, where ε is 8.2 + 23i along a, −5.7 + 15i along b and 2.1 + 19i along c.", "The remaining notes are on the crystal's structure and ground state.", "The crystal lies 53 meV per atom above another structure of this formula, a measured one (COD 1536084) in space group P4_2/mnm."]}, "run_times": {"this_property": ["r²SCAN single point with independent-particle optics (16 atoms, 280 k-points, 140-point k-mesh for the optics, 205 bands, k·p interpolation between the k-points): 3.5 min on 4 vCPUs (AMD EPYC)."]}}